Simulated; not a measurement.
{"formula": "Y2MnCo3Ge4", "space_group": "P-4m2", "property": "altermagnetism and spin splitting", "method": {"name": "r²SCAN", "program": "dft", "known_error": "Its classing of a given order agreed with a second analysis for all 137 antiferromagnets in our tests, so it is as sure as the calculated order and structure."}, "notes": ["The remaining notes are on the crystal's structure and ground state.", "r²SCAN puts the magnetic metals Cr, Fe and Co too low in energy beside many of their compounds, so one that has been made can seem unstable, most of all where that element is among its competing phases.", "r²SCAN can give a metal moments that are too large, or that the real one lacks, and can choose the wrong order."], "structure": {"cell": {"a": 4.021, "c": 10.103}, "sites": [["Y", "2g", 0, 0.5, 0.2648], ["Mn", "1a", 0, 0, 0], ["Co", "1b", 0.5, 0.5, 0], ["Co", "2g", 0, 0.5, 0.6197], ["Ge", "1c", 0.5, 0.5, 0.5], ["Ge", "1d", 0, 0, 0.5], ["Ge", "2g", 0, 0.5, 0.8483]], "relaxed_in": "r²SCAN", "starting_structure": "a calculated one from the Alexandria database"}, "values": {"is_altermagnet": false, "largest_spin_moment_within_a_sphere_μB": 3.65}, "ground_state": {"method": "r²SCAN", "program": "dft", "energy_above_hull_meV_per_atom": 58, "magnetic_order": "antiferromagnetic"}, "notes_on_the_results": {"notes": ["In the calculated order, spins are parallel out to 8.99 Å, and opposed in all of the Co1–Co1 pairs at 10.10 Å and in all of the Mn–Mn pairs at 10.10 Å. An element's sites are numbered as they come in the structure. The real crystal's pattern can be another.", "It isn't an altermagnet, since a translation takes one spin's atoms to the other's, which makes the two spins' bands the same at every k-point. None of the orders that were searched is one."]}}